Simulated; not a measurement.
{"material": "perovskite CaTiO₃ with 6 Sr for Ca and 6 Hf for Ti in 8 formula units, with its cations in a quasi-random order, stress-free", "wanted": "its permittivity, soft modes and gap, as a capacitor's dielectric", "series": ["perovskite ATiO₃ with 6 Sr for A and 6 Hf for Ti in 8 formula units, with its cations in a quasi-random order, stress-free: A changes", "perovskite CaTiO₃ with 6 Sr for Ca and 6 M for Ti in 8 formula units, with its cations in a quasi-random order, stress-free: M changes", "perovskite CaTiO₃ with 6 Sr for Ca in 8 formula units, made neutral, with its cations in a quasi-random order, stress-free: what makes it neutral changes", "perovskite CaTiO₃ with n times 1 Sr for Ca and 1 Hf for Ti, with its cations in a quasi-random order, stress-free: the share changes", "perovskite CaTiO₃ with 6 M for Ca and 6 Hf for Ti in 8 formula units, with its cations in a quasi-random order, stress-free: M changes"], "method": "Plane-wave PAW DFT in VASP 6.6.1 (a patched build, r10), at 0 K and without spin, in a neutral periodic cell, Ca₂Sr₆Ti₂Hf₆O₂₄. It has a cutoff of 600 eV, mostly the GW potentials, a correction for Pulay stress, and 8 k-points, moved a quarter of a step off Γ. Its cations' order is the one in that cell whose pair correlations are nearest to a random alloy's. The learned potential PET-MAD searched for distortions from 34 shaken starts, and PBEsol relaxed its lowest 3 minima and went on from the lowest. As the cell repeats, its remaining Ca and Ti atoms form endless rows of sites under 4 Å apart. Each functional relaxed the atoms and the lattice itself, and went on downhill wherever a vibration at Γ was unstable, alone or with a strain, whose stiffness was taken from the learned potential. So only distortions with this cell's period were tried. Force constants are by central differences: along all 117 directions in PBEsol, and along the soft and polar ones (21 in r²SCAN+rVV10 and 18 in the LDA) in the others, with PBEsol's between the rest. Optical permittivities and Born charges are by perturbation theory, which VASP doesn't have for meta-GGAs. So each permittivity that is labelled r²SCAN+rVV10 has that functional's structure and forces, but PBEsol's optical part and Born charges on that structure. For fields of 1 MV/cm, the atoms are relaxed at fixed strain under the field's forces on their zero-field Born charges, with the symmetry that the field leaves. Gaps are on a finer mesh through Γ. A hybrid's is for the r²SCAN+rVV10 structure, as PBEsol's gap there plus the hybrid's change from it on a coarse mesh. The dielectric-dependent hybrid is PBE0 with its share of exact exchange set to 1 over PBEsol's mean optical permittivity there.", "definitions": "Permittivities are relative and at fixed strain, for one domain with classical ions at 0 K, and have no part from moving walls, hopping defects or carriers. a, b and c are the conventional axes of the ideal perovskite structure, as this cell deforms them. Where it shears them, values along a, b and c are along the three perpendicular directions that lie nearest to them. A mean is a third of the trace. A numerical range is for every force constant being 0.1 eV/Å² stiffer or softer, and a permittivity is given as over a value where a direction that carries a dipole is too flat to resolve. The permittivity between two fields is the change in electric displacement over the change in field, each applied to the relaxed cell. An axis's soft mode is the lowest transverse vibration that gives at least a tenth of the ions' permittivity along it, or else the one that gives most. Where several give about a tenth, a slight change in the forces can change which that is. A negative frequency is an imaginary one. A polar distortion is one that allows a polarisation which the ions on their ideal sites wouldn't, and may be only a dopant's off-centring. Shifts are from the nearest ideal sites, less the anions' mean shift. Their polarisation has no part from the electrons, and includes that of the atoms that move around a dopant or vacancy, which isn't ferroelectricity. Space groups hold within 0.012 Å, and coordinations are Hoppe's effective ones. A cell's framework is the bonds of the cations on Ti's sites, up to 1.3 times each one's mean length. The cell counts as its phase while it keeps most of the ideal framework's bonds, gains few others, and keeps roughly its shape, so it may be tilted, distorted, or rebuilt around a dopant.", "known_errors": ["Against measurements, where the first method is judged by marks that were set beforehand. In these checks alone, a cell with any polar distortion counts as having a 1/ε of 0, since none of the measured crystals is ferroelectric.", "1/ε of zirconates, hafnates, scandates and like perovskites at room temperature, in r²SCAN+rVV10, PBEsol and the LDA: 22 values are off by a mean 10%, 13% and 11%, or with signs −2.5%, −8% and −2.3% (mark 20%). That passes.", "1/ε between undoped oxides or their axes, in r²SCAN+rVV10, PBEsol and the LDA: 20 changes are off by 23%, 24% and 26% of their mean size (mark 50%); the sign is right in 20, 20 and 20 of 20 (mark 80%). That passes. Scored again afterwards, with each polar cell's own permittivity: 20 changes are off by 24%, 26% and 26% of their mean size; the sign is right in 20, 19 and 20 of 20.", "1/ε with doping or alloying, in rutile, perovskites and MgO, where Al in rutile has only a sign, in r²SCAN+rVV10, PBEsol and the LDA: 7 changes are off by 132%, 122% and 136% of their mean size (mark 50%); the sign is right in 8, 5 and 7 of 10 (mark 80%). That misses. Scored again afterwards, with each polar cell's own permittivity: 7 changes are off by 62%, 72% and 63% of their mean size; the sign is right in 8, 6 and 7 of 10.", "The permittivity in a field has no check against measurements for such oxides.", "Undoped oxides' soft modes at room temperature, in r²SCAN+rVV10, PBEsol and the LDA: 11 values are off by a mean 17%, 27% and 15%, or with signs −14%, −27% and −9% (mark 15%). That misses.", "Undoped oxides' lattice constants at room temperature, in r²SCAN+rVV10, PBEsol and the LDA: 12 values are off by a mean 0.2%, 0.3% and 1.2%, or with signs −0.2%, −0.3% and −1.2% (mark 0.5%). That passes.", "Undoped oxides' optical permittivity, which for the first method is PBEsol's on its structure, in r²SCAN+rVV10, PBEsol and the LDA: 7 values are off by a mean 15%, 16% and 15%, or with signs 15%, 16% and 15% (mark 10%). That misses.", "Undoped oxides' gaps, mostly optical ones, in HSE06, the dielectric-dependent hybrid, r²SCAN+rVV10, PBEsol and the LDA: 18 values are off by a mean 8%, 6%, 29%, 42% and 40%, or with signs −2.6%, 3.0%, −29%, −42% and −40% (mark 10%); 11 changes are off by 38%, 20%, 38%, 48% and 43% of their mean size (mark 50%); the sign is right in 10, 11, 10, 9 and 10 of 11 (mark 80%). That passes.", "Undoped CaTiO₃'s permittivity in r²SCAN+rVV10 is about 290 to 590 along its axes, against a measured 170 at room temperature (quoted by Železný and others).", "A ferroelectric cell's permittivity is that of one frozen domain. So a dopant or strain that makes it more polar can lower it here, and yet raise it at room temperature, by bringing the Curie point nearer. No such permittivity has a check against measurements.", "A finer k-mesh moved a soft mode's force constant by up to 0.1 eV/Å² in rutile, anatase and SrTiO₃, which is about 3% of a permittivity of 100, and 30% of one of 1,000. Equivalent axes can differ by as much. Four cases were repeated whole on finer meshes, which moved their gaps by under 1%.", "In the first 63 repeats in Quantum ESPRESSO, with other potentials, PBEsol's 1/ε differed by a median 3%. Soft crystals differed more: KTaO₃'s permittivity was about 330 here and 2,500 there, and BaO's 109 and 75.", "A doped cell is one arrangement, and not an average over them. So the arrangement, and the cell's shape, can decide the sign of a change, and of a trend with the share.", "The learned potential slightly favours polar forms. Of the first 135 cells that were searched again from another seed, two ended lower, by 1 and 4 meV per formula unit. "], "doubts": ["Some of these results are doubtful; see the notes after them."], "static_permittivity_along_a_b_c": {"r²SCAN+rVV10": [41.3, 41.0, 44.1], "PBEsol": [46.7, 38.4, 50.5], "LDA": [42.6, 37.9, 45.7]}, "principal_static_permittivities": {"r²SCAN+rVV10": [37.2, 40.7, 48.5], "PBEsol": [37.0, 45.8, 52.8], "LDA": [36.2, 41.2, 48.9]}, "optical_permittivity_along_a_b_c": {"PBEsol on the r²SCAN+rVV10 structure": [4.76, 4.69, 4.77], "PBEsol": [4.76, 4.67, 4.76], "LDA": [4.79, 4.73, 4.8]}, "along c (the most polarisable axis in PBEsol)": {"static_permittivity's_numerical_range": {"r²SCAN+rVV10": [42.2, 46.4], "PBEsol": [47.9, 53.8], "LDA": [43.5, 48.6]}, "permittivity_between_fields_of_±1_MV_per_cm": {"r²SCAN+rVV10": 43.9, "PBEsol": 50.1, "LDA": 45.5}, "polarisation_gained_in_each_field_uC_per_cm2": {"r²SCAN+rVV10": [3.81, 3.79], "PBEsol": [4.37, 4.33], "LDA": [3.92, 3.97]}, "energy_stored_in_each_field_J_per_cm3": {"r²SCAN+rVV10": [1.89, 1.89], "PBEsol": [2.18, 2.16], "LDA": [1.94, 1.98]}}, "soft_mode_along_a_b_c_per_cm": {"r²SCAN+rVV10": [188, 59, 84], "PBEsol": [77, 60, 77], "LDA": [77, 61, 77]}, "its_share_of_the_ions'_permittivity": {"r²SCAN+rVV10": [0.21, 0.43, 0.16], "PBEsol": [0.13, 0.31, 0.19], "LDA": [0.14, 0.28, 0.18]}, "the_cell's_lowest_and_highest_optical_vibration_per_cm": {"PBEsol": [49, 817]}, "gap_eV": {"r²SCAN+rVV10": 3.52, "PBEsol": 3.13, "LDA": 3.07, "HSE06": 4.7, "dielectric-dependent hybrid": 5.09}, "dielectric-dependent_hybrid's_share_of_exact_exchange": 0.211, "space_group": {"r²SCAN+rVV10": "P1, with a polar distortion", "PBEsol": "P1, with a polar distortion", "LDA": "P1, with a polar distortion"}, "a_b_c_A": {"r²SCAN+rVV10": [4.007, 4.036, 4.001], "PBEsol": [4.003, 4.037, 3.995], "LDA": [3.968, 3.998, 3.959]}, "angles_deg": {"r²SCAN+rVV10": [90.1, 90.0, 90.1], "PBEsol": [90.2, 90.0, 90.1], "LDA": [90.2, 90.0, 90.1]}, "volume_per_formula_unit_A3": {"r²SCAN+rVV10": 64.71, "PBEsol": 64.55, "LDA": 62.81}, "mean_polar_shift_of_Ti_along_a_b_c_A": {"r²SCAN+rVV10": [0.016, 0.146, -0.034], "PBEsol": [0.013, 0.158, -0.036], "LDA": [0.013, 0.147, -0.033]}, "mean_angle_at_the_anions_that_join_octahedra_deg": {"r²SCAN+rVV10": 157.1, "PBEsol": 156.3, "LDA": 155.6}, "what_explains_them_in_r²SCAN+rVV10": {"by_element": {"Ca": {"mean_bond_A": 2.48, "shortest_bond_A": 2.345, "coordination": 6.2, "largest_shift_A": 0.31, "mean_PBEsol_born_charge_along_a_b_c_e": [2.51, 2.51, 2.52]}, "Sr": {"mean_bond_A": 2.682, "shortest_bond_A": 2.462, "coordination": 8.8, "largest_shift_A": 0.19, "mean_PBEsol_born_charge_along_a_b_c_e": [2.5, 2.58, 2.48]}, "Hf": {"mean_bond_A": 2.071, "shortest_bond_A": 2.032, "coordination": 6.0, "largest_shift_A": 0.05, "mean_PBEsol_born_charge_along_a_b_c_e": [5.89, 5.69, 5.91]}, "Ti": {"mean_bond_A": 1.951, "shortest_bond_A": 1.831, "coordination": 5.4, "largest_shift_A": 0.16, "mean_PBEsol_born_charge_along_a_b_c_e": [5.94, 5.61, 5.96]}, "O": {"largest_shift_A": 0.59, "mean_PBEsol_born_charge_along_a_b_c_e": [-2.8, -2.75, -2.8]}}, "framework's_bonds": {"ideal": 48, "lost": 0, "new": 0}, "valence_edge": {"over_the_mean_potential_at_the_oxygen_cores_eV": 121.67, "elements'_shares": {"O": 0.94}}, "conduction_edge": {"over_the_mean_potential_at_the_oxygen_cores_eV": 125.18, "elements'_shares": {"Ti": 0.76, "Hf": 0.11, "O": 0.1}}}, "changes": {"from": "perovskite CaTiO₃, stress-free", "1000 over the mean static permittivity": {"r²SCAN+rVV10": 21.7, "PBEsol": 21.9, "LDA": 18.6, "methods_agree_on_the_sign": "yes", "note": "In PBEsol this change is only an estimate, since a direction in the cell that it's compared with is too flat to resolve. With a force constant of 0.02 eV/Å² there, 1000 over that cell's permittivity is 0.2, but it could be from 0 to 0.9."}, "the permittivity between fields of ±1 MV/cm along the most polarisable axis": {"r²SCAN+rVV10": -147.1, "PBEsol": -157.9, "LDA": -103.5, "methods_agree_on_the_sign": "yes"}, "the gap, in eV": {"r²SCAN+rVV10": 0.68, "PBEsol": 0.7, "LDA": 0.65, "HSE06": 0.73, "dielectric-dependent hybrid": 1.23, "methods_agree_on_the_sign": "yes"}}, "second_code": {"method": "PBEsol in Quantum ESPRESSO 7.5, with PseudoDojo's norm-conserving potentials at 100 Ry, on VASP's PBEsol structure and k-points. It has its own optical permittivity, Born charges and forces, with the ions free only along VASP's responses to fields. A negative inverse means that this structure is unstable there.", "1000_over_each_principal_static_permittivity": {"VASP": [18.9, 21.8, 27.1], "Quantum ESPRESSO": [18.4, 21.1, 26.7]}, "mean_optical_permittivity": {"VASP": 4.73, "Quantum ESPRESSO": 4.68}, "its_pressure_less_VASP's_GPa": -1.6}, "r²SCAN+rVV10_structure": {"cell_A": [[8.014, -0.008, 0.003], [-0.008, 8.073, -0.008], [0.003, -0.008, 8.002]], "fractional_positions": {"Ca": "0.9881 0.0327 0.0070; 0.9885 0.5022 0.0163", "Sr": "0.9952 0.9816 0.4976; 0.9998 0.4872 0.4945; 0.5008 0.0192 0.0047; 0.5113 0.9987 0.4904; 0.5066 0.5161 0.9987; 0.5092 0.5135 0.4866", "Hf": "0.2494 0.2501 0.2500; 0.2495 0.2519 0.7518; 0.2468 0.7497 0.2456; 0.2467 0.7508 0.7534; 0.7510 0.2513 0.7491; 0.7533 0.7506 0.7523", "Ti": "0.7487 0.2650 0.2484; 0.7555 0.7641 0.2439", "O": "0.2980 0.2850 0.0021; 0.9929 0.2686 0.2050; 0.2243 0.9984 0.1987; 0.2061 0.2085 0.5005; 0.9994 0.3017 0.7990; 0.2000 0.9997 0.8013; 0.2159 0.6847 0.0001; 0.9910 0.7293 0.2840; 0.2601 0.4984 0.2962; 0.2788 0.7964 0.4986; 0.9992 0.7105 0.7052; 0.2913 0.4993 0.7059; 0.7149 0.2592 0.0086; 0.5083 0.2297 0.2843; 0.7706 0.9915 0.2271; 0.7889 0.2316 0.4923; 0.5011 0.1990 0.7226; 0.8005 0.0002 0.7745; 0.7869 0.7177 0.0079; 0.5073 0.7591 0.2169; 0.7388 0.4911 0.2633; 0.7196 0.7672 0.4917; 0.5007 0.7888 0.7900; 0.7053 0.4995 0.7337"}}, "notes_on_the_results": {"doubts": ["In r²SCAN+rVV10, PBEsol and the LDA the cell is polar, so its permittivity may be a frozen ferroelectric's, and far from that at room temperature."]}, "run_times": ["a search with the learned potential PET-MAD, 3 runs (20 to 40 atoms): 61 to 254 s each on 16 vCPUs (AMD EPYC).", "PBEsol permittivity and Born charges by perturbation theory in Quantum ESPRESSO (40 atoms): 3,586 s on 32 vCPUs (Intel Xeon).", "PBEsol forces on displaced atoms in Quantum ESPRESSO, 3 runs (40 atoms): 522 to 639 s each on 32 vCPUs (AMD EPYC, Intel Xeon)."]}